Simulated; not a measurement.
{"formula": "BaAu11In", "space_group": "C2/m", "property": "electric field gradients and quadrupole couplings", "method": {"name": "r²SCAN", "program": "dft", "known_error": "These runs use's own PAW data, which differ from the ground state's."}, "notes": ["The gradients are for atoms at rest. Vzz is the tensor's principal value of largest size. A coupling is the size of eQVzz/h, for the isotope's tabulated quadrupole moment Q (Stone, IAEA, INDC(NDS)-0833, 2021). A site's number counts its element's sites in the structure's order.", "Spin–orbit coupling is left out, which can move the gradients at and beside Au and In. In our tests it moved some heavy elements' by next to nothing, and Bi's in Bi₂Se₃ by over half."], "caution": "Some of these results are doubtful; see the notes after them.", "values": {"sites": {"Ba": {"Vzz_1e21_V_per_m2": -0.8, "asymmetry": 0.68, "isotope": "137Ba", "quadrupole_coupling_size_MHz": 4.54, "highest_NQR_line_MHz": 2.44}, "Au1": {"Vzz_1e21_V_per_m2": 7.92, "asymmetry": 0.61, "Vzz_axis": "at 50° to its shortest bond (to In)", "isotope": "197Au", "quadrupole_coupling_size_MHz": 105, "highest_NQR_line_MHz": 55.6}, "Au2": {"Vzz_1e21_V_per_m2": 25.9, "asymmetry": 0.66, "Vzz_axis": "at 71° to its shortest bond (to Au)", "isotope": "197Au", "quadrupole_coupling_size_MHz": 342, "highest_NQR_line_MHz": 183}, "Au3": {"Vzz_1e21_V_per_m2": -19.0, "asymmetry": 0.22, "Vzz_axis": "at 27° to its shortest bond (to Au)", "isotope": "197Au", "quadrupole_coupling_size_MHz": 252, "highest_NQR_line_MHz": 127}, "Au4": {"Vzz_1e21_V_per_m2": -12.5, "asymmetry": 0.7, "Vzz_axis": "at 24° to its shortest bond (to Au)", "isotope": "197Au", "quadrupole_coupling_size_MHz": 165, "highest_NQR_line_MHz": 89.1}, "In": {"Vzz_1e21_V_per_m2": -9.23, "asymmetry": 0.33, "isotope": "115In", "quadrupole_coupling_size_MHz": 172, "highest_NQR_line_MHz": 28.4}}}, "structure": {"cell": {"a": 5.599, "b": 12.821, "c": 7.729, "beta": 109.55}, "sites": [["Ba", "2a", 0, 0, 0], ["Au", "2c", 0, 0, 0.5], ["Au", "4e", 0.25, 0.25, 0], ["Au", "8j", 0.0988, 0.3897, 0.2222], ["Au", "8j", 0.1529, 0.1793, 0.3456], ["In", "2d", 0, 0.5, 0.5]], "relaxed_in": "r²SCAN", "starting_structure": "a calculated one from the Alexandria database"}, "ground_state": {"method": "r²SCAN", "program": "dft", "energy_above_hull_meV_per_atom": 21, "magnetic_order": "none"}, "notes_on_the_results": {"notes": ["By Löwdin's projections in the DFT code, Au2's d orbitals hold 9.74 electrons, and dxy + dx²−y² − (dxz + dyz)/2 − dz² is −0.01, with z along the axis of Vzz; Au3's d orbitals hold 9.73 electrons, and dxy + dx²−y² − (dxz + dyz)/2 − dz² is +0.04, with z along the axis of Vzz; Au4's d orbitals hold 9.79 electrons, and dxy + dx²−y² − (dxz + dyz)/2 − dz² is +0.02, with z along the axis of Vzz. These counts move charge from anions to cations, so they compare only between sites with like neighbours, and to about 0.03 electron. A positive imbalance makes Vzz more positive, but uneven p orbitals, which aren't counted, often outweigh it.", "The gradient at Au1, Au2, Au3 and Au4 is less sure than the known error says. Those of linear gold(I) were 11 to 38% too small, and those of square-planar gold(III) up to 1.9 mm/s off, most of all where the measured one is near zero.", "At Ba and In, a coarser mesh of k-points may change the gradient by up to a quarter, or by 0.04 × 10²¹ V/m² where it is small."]}, "run_times": {"this_property": ["r²SCAN single point with electric field gradients (13 atoms, 756 k-points): 55 s on 16 vCPUs (Intel Xeon).", "r²SCAN single point with electric field gradients on a coarser k-mesh as a check (13 atoms, 375 k-points): 47 s on 4 vCPUs (Intel Xeon).", "r²SCAN single point (13 atoms, 360 k-points): 52 s on 16 vCPUs (Intel Xeon).", "Together these used 32 vCPU-minutes."]}}